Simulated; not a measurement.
{"property": "energy of a planar fault", "host": "ZnSe", "host_structure": "zinc-blende", "fault": "coherent twin boundary on (1 1 1)", "condition": "2×10²⁰ free electrons per cm³", "series": ["The coherent twin boundary on (1 1 1) in zinc-blende ZnSe, by free carriers"], "definition": "The energy is the excess over the perfect crystal, for each unit of the fault's area. The twin is a rotated one, which keeps the crystal's polarity. The carriers have a uniform background of opposite charge in place of dopants, in the neutral crystal's lattice. The smearing weakens their binding, and a deep level can draw only on the carriers of this short cell.", "method": "r²SCAN, with plane waves and PAW, in a periodic cell of 44 atoms with no vacuum, and two boundaries in its 72 Å. The stacking defines the structure, so none was searched for. The atoms and the cell relaxed along the normal, keeping the threefold symmetry. The plane waves faded out smoothly about a cutoff of 450 eV, with Gaussian smearing of 0.1 eV, and energies are taken to zero width. It was relaxed on 13×13×1 k-points, and its energy is on 25×25×2. The DFT code's search for lower electronic states ran on each final structure, and included magnetic ones. HSE06, PBEsol and LDA repeated it as single points on r²SCAN's structures, at 300, 300 and 300 eV. The structures were scaled by 0.994 for PBEsol and 0.983 for LDA, which brings the pure host to that functional's own volume. HSE06 took the coarser mesh, and its energies add r²SCAN's change from that to the finer one. There is no spin–orbit coupling, and no vibration or temperature. Neighbours are listed out to 2.99 Å, or to 1.22 times the nearest one's distance if that is more.", "known_errors": "Against measured intrinsic, I2 and single Shockley faults in 20 semiconductors, the median error was 10% (6 mJ/m²) in r²SCAN, 11% in HSE06, 18% in PBEsol and 29% in LDA. r²SCAN missed by a factor of 1.7 to 4.6 in ZnO, where it was low, and in GaN, InN, BeO, ZnS and ZnSe, where it was high. Other stackings' energies weren't checked. Cells half as long again moved 14 faults' energies by 1.2 mJ/m² (0.5%) on average, and at most by 9 (2.5%). The effect of strain or of carriers hasn't been checked against measurements.", "fault_energy_mJ_per_m2": {"r2SCAN": 10.1, "HSE06": 7.0, "PBEsol": 10.2, "LDA": 11.8}, "agreement": "The methods agree on the sign. They span 4.8, or 49% of their mean size.", "at_the_fault_r2SCAN": {"energy_for_each_cell_of_the_plane_meV": 8.7, "area_of_that_cell_ang2": 13.9, "on_the_coarser_mesh_mJ_per_m2": 9.7, "expansion_along_the_normal_ang": 0.013, "layers_by_cubic_or_hexagonal_stacking": "ccccchcccccccccchccccc", "nearest_inequivalent_atoms": [{"element": "Se", "height_ang": -5.32, "stacking": "cubic", "neighbours_ang": "4 Zn at 2.453", "bader_charge_e": -0.84}, {"element": "Zn", "height_ang": -4.51, "stacking": "cubic", "neighbours_ang": "4 Se at 2.453", "bader_charge_e": 0.83}, {"element": "Se", "height_ang": -2.05, "stacking": "cubic", "neighbours_ang": "4 Zn at 2.455", "bader_charge_e": -0.84}, {"element": "Zn", "height_ang": -1.23, "stacking": "hexagonal", "neighbours_ang": "3 Se at 2.455, 1 Se at 2.460", "bader_charge_e": 0.83}, {"element": "Se", "height_ang": 1.23, "stacking": "hexagonal", "neighbours_ang": "3 Zn at 2.455, 1 Zn at 2.460", "bader_charge_e": -0.84}, {"element": "Zn", "height_ang": 2.05, "stacking": "cubic", "neighbours_ang": "4 Se at 2.454", "bader_charge_e": 0.84}, {"element": "Se", "height_ang": 4.5, "stacking": "cubic", "neighbours_ang": "4 Zn at 2.454", "bader_charge_e": -0.84}, {"element": "Zn", "height_ang": 5.32, "stacking": "cubic", "neighbours_ang": "4 Se at 2.454", "bader_charge_e": 0.83}]}, "perfect_crystal_r2SCAN": {"space_group": "F-43m (216)", "unstrained_cell_to_which_the_indices_refer": {"a_ang": 5.667, "b_ang": 5.667, "c_ang": 5.667, "alpha": 90.0, "beta": 90.0, "gamma": 90.0}, "bulk_modulus_at_fixed_shape_and_sites_GPa": 65, "unstrained_gap_eV": 1.88, "atoms": [{"element": "Se", "neighbours_ang": "4 Zn at 2.454", "bader_charge_e": -0.84}, {"element": "Zn", "neighbours_ang": "4 Se at 2.454", "bader_charge_e": 0.83}]}, "structure_r2SCAN": {"space_group": "P6_3mc (186)", "cell_ang": [[4.007, 0.0, 0.0], [2.003, 3.47, 0.0], [0.0, 0.0, 72.001]], "atoms_ang": ["Zn 0.000 0.000 -0.013", "Se 0.000 0.000 2.441", "Zn 4.007 2.313 3.259", "Se 4.007 2.313 5.713", "Zn 2.003 1.157 6.531", "Se 2.003 1.157 8.984", "Zn 0.000 0.000 9.802", "Se 0.000 0.000 12.256", "Zn 4.007 2.313 13.073", "Se 4.007 2.313 15.528", "Zn 2.003 1.157 16.351", "Se 2.003 1.157 18.810", "Zn 4.007 2.313 19.631", "Se 4.007 2.313 22.083", "Zn 0.000 0.000 22.901", "Se 0.000 0.000 25.355", "Zn 2.003 1.157 26.173", "Se 2.003 1.157 28.626", "Zn 4.007 2.313 29.444", "Se 4.007 2.313 31.898", "Zn 0.000 0.000 32.716", "Se 0.000 0.000 35.170", "Zn 2.003 1.157 35.988", "Se 2.003 1.157 38.441", "Zn 4.007 2.313 39.259", "Se 4.007 2.313 41.713", "Zn 0.000 0.000 42.531", "Se 0.000 0.000 44.985", "Zn 2.003 1.157 45.803", "Se 2.003 1.157 48.257", "Zn 4.007 2.313 49.074", "Se 4.007 2.313 51.528", "Zn 0.000 0.000 52.351", "Se 0.000 0.000 54.811", "Zn 4.007 2.313 55.631", "Se 4.007 2.313 58.084", "Zn 2.003 1.157 58.902", "Se 2.003 1.157 61.355", "Zn 0.000 0.000 62.173", "Se 0.000 0.000 64.627", "Zn 4.007 2.313 65.445", "Se 4.007 2.313 67.898", "Zn 2.003 1.157 68.716", "Se 2.003 1.157 71.170"]}, "notes_on_the_results": {"doubts": ["In HSE06 the DFT code warned of excitonic_instability. That is a numerical caution on a cell with little or no gap, and not a finding."]}, "run_times": ["r²SCAN relaxation of the perfect crystal, in the DFT code (2 atoms): 9 s on 8 vCPUs (AMD EPYC).", "r²SCAN relaxation of a fault, with single points of it and of the perfect crystal, in the DFT code, in which at least one calculation stopped for want of memory (44 atoms): 1,445 s on 16 vCPUs (Intel Xeon).", "HSE06 single points on r²SCAN's structures, in the DFT code (44 atoms): 2,659 s on 32 vCPUs (AMD EPYC 9755).", "PBEsol search for the perfect crystal's volume, in the DFT code (2 atoms): 4 s on 8 vCPUs (AMD EPYC).", "PBEsol single points on r²SCAN's structures, in the DFT code (44 atoms): 466 s on 32 vCPUs (Intel Xeon).", "LDA search for the perfect crystal's volume, in the DFT code (2 atoms): 4 s on 8 vCPUs (AMD EPYC).", "LDA single points on r²SCAN's structures, in the DFT code (44 atoms): 771 s on 16 vCPUs (AMD EPYC 9755)."]}